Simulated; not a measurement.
{"formula": "OsPS", "space_group": "P2_1/c", "property": "effective masses", "method": {"name": "r²SCAN without spin–orbit coupling or phonons, as the bare bands' conductivity masses, averaged over each edge's carriers at 300 K", "program": "The DFT code and BoltzTraP2 26.3.1", "known_error": "We have no test on the edges of a gap that may lie between d levels, whose masses depend strongly on the functional."}, "notes": ["A carrier's mass is the harmonic mean over directions.", "The distance to the next band is the least at one k-point, among the states within 0.1 eV of the edge.", "Spin–orbit coupling on its heavy atoms can change the masses markedly.", "Coordinates of k are in the reciprocal axes of the conventional cell."], "caution": "The crystal's structure or ground state is in some doubt; see the notes after the results.", "values": {"electron_mass_mₑ": 1.1, "electron_masses_by_direction_mₑ": {"at 5° from the normal to the bc plane": 0.57, "along b": 1.7, "at 5° from c": 2.6}, "electron_density_of_states_mass_mₑ": 1.4, "effective_density_of_conduction_states_at_300_K_per_cm3": 3.9e+19, "conduction_bottom_at": "Γ", "distance_to_the_next_conduction_band_eV": 0.04, "hole_mass_mₑ": 1.1, "hole_masses_by_direction_mₑ": {"at 10° from a": 0.73, "along b": 0.99, "at 10° from the normal to the ab plane": 3.8}, "hole_density_of_states_mass_mₑ": 5.1, "effective_density_of_valence_states_at_300_K_per_cm3": 2.9e+20, "valence_top_at": "zone-boundary point k = (0.5, 0, 0)", "distance_to_the_next_valence_band_eV": 0.0}, "structure": {"cell": {"a": 5.775, "b": 5.779, "c": 5.84, "beta": 110.77}, "sites": [["Os", "4e", 0.2267, 0.0027, 0.2078], ["P", "4e", 0.3496, 0.1229, 0.626], ["S", "4e", 0.1632, 0.6225, 0.309]], "relaxed_in": "r²SCAN", "starting_structure": "a calculated one from the Materials Project"}, "ground_state": {"method": "r²SCAN", "program": "dft", "energy_above_hull_meV_per_atom": 74, "magnetic_order": "none"}, "notes_on_the_results": {"notes": ["The remaining notes are on the crystal's structure and ground state.", "The crystal lies 74 meV per atom above another structure of this formula, one from our own calculations in space group P2_1/c too but with its atoms arranged differently.", "At its size, the gap in r²SCAN is typically 20 to 40% too narrow, by our tests, and can be under half the real one."]}, "run_times": {"this_property": ["r²SCAN single point with band energies (12 atoms, 48 k-points, bands at 90 k-points): 19 s on 4 vCPUs (AMD EPYC).", "r²SCAN single point with band energies, 4 runs (12 atoms, 48 k-points): from 10 s (bands at 264 k-points) to 20 s (bands at 320 k-points) on 16 vCPUs (AMD EPYC), summing to 51 s.", "BoltzTraP2, band interpolation and Boltzmann transport (12 atoms, 4 bands, 608 irreducible k-points): 10 s on 4 vCPUs (AMD EPYC).", "Together these used 16 vCPU-minutes."]}}